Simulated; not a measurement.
{"formula": "ScPO4", "space_group": "P6_422", "property": "band gap", "method": {"name": "HSE06, without phonons or spin–orbit coupling, but for the values that name the coupling", "program": "dft"}, "structure": {"cell": {"a": 5.501, "c": 12.234}, "sites": [["Sc", "3c", 0.5, 0, 0], ["P", "3d", 0.5, 0, 0.5], ["O", "12k", 0.1842, 0.4297, 0.7612]], "relaxed_in": "r²SCAN", "starting_structure": "a calculated one from the Open Quantum Materials Database"}, "values": {"band_gap_eV": 6.86, "gap_type": "direct", "valence_top_at": "Γ", "conduction_bottom_at": "Γ", "least_direct_gap_eV": 6.86, "band_gap_with_spin_orbit_eV": 6.85}, "measured": ["Measured on ScPO4 (I41/amd): optical gap 7.0 eV (single crystal, excitonic).", "Measured on ScPO4 (I41/amd): optical gap 7.5 eV (powder, exciton peak in VUV luminescence excitation spectrum)."], "ground_state": {"method": "r²SCAN", "program": "dft", "energy_above_hull_meV_per_atom": 156, "band_gap_eV": 5.73, "magnetic_order": "none"}, "notes_on_the_results": {"notes": ["The gap with spin–orbit coupling is HSE06's, less the 0.01 eV that the coupling takes from the gap in r²SCAN on this structure.", "The remaining notes are on the crystal's structure and ground state.", "The crystal lies 156 meV per atom above another structure of this formula, a measured one (COD 9001949) in space group I4_1/amd."], "on_the_method": {"known_error": "In our tests on 19 crystals other than halides to which it gave over 6 eV, HSE06 missed the measured gap, mostly an edge of absorption, by 0.65 eV on average, and was usually too narrow."}}, "run_times": {"this_property": ["HSE06 single point with band energies (18 atoms, 32 k-points, bands at 3 k-points): 44 s on 16 vCPUs (AMD EPYC).", "r²SCAN+SOC single point with band energies (18 atoms, 32 k-points, with a search for the band edges over many further k-points): 23 s on 16 vCPUs (AMD EPYC).", "Together these used 18 vCPU-minutes.", "Of these, the runs added for a study of the band edges with spin–orbit coupling (methods run: r²SCAN+SOC) used 6.1 vCPU-minutes.", "A calculation may also rest on runs that weren't added for it."]}}